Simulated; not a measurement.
{"formula": "Ag2MnGaS4", "space_group": "I-4", "property": "Bader charges", "method": {"name": "r²SCAN, with Bader's analysis of the density", "program": "our DFT code", "known_error": "In our tests on over 100 crystals, our DFT code's and VASP's mean charges of an element differed by 0.01 e in the median, and by about 0.3 e at most, in perchlorates, where our DFT code's match a calculation with all the electrons."}, "notes": ["A Bader charge is not an oxidation state: in a salt it's usually smaller, and in an alloy it also counts how the atoms share the space.", "Our own script averages the atoms' charges, and gives any maximum of the density on a bond between two like atoms of a non-metal or metalloid to those atoms.", "Electrons between the atoms, as in an electride, count as an atom's unless the density has a maximum there.", "The remaining notes are on the crystal's structure and ground state.", "Without a U, r²SCAN can turn an insulating sulfide or selenide with moments into a metal, as r²SCAN did GaV₄S₈ in our tests, though most such metals had no gap in HSE06 either.", "r²SCAN can give a metal moments that are too large, or that the real one lacks, and can choose the wrong order."], "caution": "The crystal's structure or ground state is in some doubt; see the notes after the results.", "structure": {"cell": {"a": 5.662, "c": 10.79}, "sites": [["Ag", "2a", 0, 0, 0], ["Ag", "2c", 0, 0.5, 0.25], ["Mn", "2b", 0, 0, 0.5], ["Ga", "2d", 0, 0.5, 0.75], ["S", "8g", 0.2181, 0.255, 0.6272]], "relaxed_in": "r²SCAN", "starting_structure": "a calculated one from the Alexandria database"}, "values": {"mean_charges_e": {"Ag": 0.47, "Mn": 1.25, "Ga": 1.32, "S": -0.88}, "mean_basin_volumes_Å3": {"Ag": 21.3, "Mn": 13.2, "Ga": 12.5, "S": 26.2}}, "ground_state": {"method": "r²SCAN", "program": "our DFT code", "energy_above_hull_meV_per_atom": 41, "magnetic_order": "ferromagnetic"}, "notes_on_the_results": {"notes": ["The remaining notes are on the crystal's structure and ground state.", "The Mn ions lie on a symmetry axis and, by a rough count from the net moment, may have their d level partly filled. Uniform strains that split it led to no clearly lower state, but no run started from a Jahn–Teller distortion that alternates from ion to ion. So r²SCAN could have missed a gap that needs such a distortion, or an order of the orbitals or charges."]}, "run_times": {"this_property": ["Our DFT code, r²SCAN single point with Bader charges (8 atoms, 576 k-points, spin-polarised): 36 s on 16 vCPUs (AMD EPYC)."]}}